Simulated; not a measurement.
{"formula": "MgF2", "space_group": "P4_2/mnm", "property": "self-trapping of a carrier as a small polaron", "of": {"carrier": "electron"}, "method": {"name": "r²SCAN supercell at one k-point, searched from several distortions in PBEsol, with the carrier's self-interaction avoided by taking its energy from an orbital of the distorted, neutral cell and its forces from a run with a twentieth of it", "program": "VASP 6.6.1, with our DFT code for the permittivities", "known_error": "In 34 cases in oxides and halides, of which only three were free holes, it agreed with measurement on whether a carrier traps itself."}, "notes": ["A starting distortion around a single atom was calculated for Mg, and for no other element.", "The remaining notes are on the crystal's structure and ground state.", "The gap of a halide in r²SCAN is typically 25 to 35% too narrow, by our tests."], "values": {"trapping_energy_eV": 0.0}, "structure": {"cell": {"a": 4.622, "c": 3.046}, "sites": [["Mg", "2a", 0, 0, 0], ["F", "4f", 0.3029, 0.3029, 0]], "relaxed_in": "r²SCAN", "starting_structure": "a measured one from the Crystallography Open Database"}, "ground_state": {"method": "r²SCAN", "program": "our DFT code", "energy_above_hull_meV_per_atom": 0, "magnetic_order": "none"}, "notes_on_the_results": {"notes": ["The supercell has 78 atoms, and its images lie 9.7 Å apart. In that cell, at one mean-value k-point, away from Γ, VASP relaxed two starting distortions with PBEsol, in which none bound the electron, and then the likeliest of them with r²SCAN. In r²SCAN, at that k-point, the undistorted cell's lowest empty orbital is 58% on F and 42% on Mg, counting only what lies within spheres about the atoms, which would miss much of it if it is s-like.", "No self-trapped electron was found. From the likeliest starting structure it spread too far to count as localised in both functionals, even when the forces that it exerts on the atoms were artificially increased. So the trapping energy is given as 0. A large polaron, wider than the cell, isn't ruled out."]}, "run_times": {"this_property": ["Our DFT code, r²SCAN single point (6 atoms, 128 k-points): 5 s on 4 vCPUs (Intel Xeon).", "Our DFT code, r²SCAN DFPT Γ-point phonons, permittivity and Born charges with their ground state (6 atoms, 128 k-points, 128-point k-mesh for the density and further k-points of its own for the field's response): 30 s on 4 vCPUs (Intel Xeon).", "pydefect, finite-size charge corrections: 2 s on 4 vCPUs (AMD EPYC)."]}}